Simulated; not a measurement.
{"formula": "SrLa2Ir", "space_group": "R-3m", "property": "relaxed structure and formation energy", "method": {"name": "r²SCAN", "program": "our DFT code", "known_error": "On alloys and other crystals with few anions or none in our tests, it missed measured formation enthalpies by 0.05 eV per atom and volumes by 1.5% on average. Its competing phases and elements may have used any of our builds. Put on one zero, their energies agreed within 0.13 meV per atom in nine of ten, but about one magnetic run in fifty ended in another state."}, "notes": ["A learned potential took the relaxation's first steps, and DFT finished it. No distortion of lower symmetry was looked for, except any that an order of spins or orbitals brings, so the crystal may be unstable against one.", "The values with spin–orbit coupling rest on a further run, with no atom moved and the spins started along c. All the others leave it out. In our tests on six compounds, our DFT code and VASP differed by 0.01 eV per atom on average in the coupling's effect on the formation energy.", "The hull is built from a list of measured and predicted phases of these elements, in the same method. Most of those were relaxed by a learned potential and then loosely by DFT, which in a few left the potential's cell as it was.", "In our tests the cohesive energies of 22 transition metals missed by 0.4 eV per atom on average, and a compound carries its elements' errors in proportion.", "The states at the Fermi level are averaged over about 0.1 eV.", "The formation energy is relative to fcc Sr (ferromagnetic in r²SCAN, unlike the real metal; the moments lower that metal by about 8 meV per Sr atom), double hcp La and fcc Ir."], "caution": "Some of these results are doubtful; see the notes after them.", "structure": {"cell": {"a": 4.254, "c": 31.107}, "sites": [["Sr", "3a", 0, 0, 0], ["La", "6c", 0, 0, 0.2146], ["Ir", "3b", 0, 0, 0.5]], "relaxed_in": "r²SCAN", "before_relaxation": {"source": "a calculated one from the Alexandria database", "space_group": "R-3m", "cell": {"a": 4.258, "c": 30.457}, "sites": [["Sr", "3a", 0, 0, 0], ["La", "6c", 0, 0, 0.2157], ["Ir", "3b", 0, 0, 0.5]]}}, "values": {"formation_energy_eV_per_atom": -0.494, "energy_above_hull_meV_per_atom": 19, "cohesive_energy_eV_per_atom": 4.69, "band_gap_eV": 0.0, "states_at_fermi_level_per_eV_per_atom": 0.79, "unenhanced_sommerfeld_coefficient_mJ_per_K2_per_mol_of_atoms": 1.87, "density_g_per_cm3": 5.7, "volume_Å3_per_atom": 40.62, "magnetic_order": "ferromagnetic", "kind_of_order_is_decided_in_this_method": false, "net_moment_μB_per_formula_unit": 0.19, "formation_energy_with_spin_orbit_eV_per_atom": -0.472, "band_gap_with_spin_orbit_eV": 0.0, "states_at_fermi_level_with_spin_orbit_per_eV_per_atom": 0.86, "dimensions_of_bonding": 3, "is_polar": false, "nearest_neighbours_Å": {"La–Ir": 2.87, "Sr–Sr": 4.25}, "neighbours": {"Sr": "6 Sr at 4.25 Å and 6 La at 4.44 Å [cuboctahedron]", "La": "3 Ir at 2.87 Å, 9 La (3 at 3.86 and 6 at 4.25 Å) and 3 Sr at 4.44 Å", "Ir": "6 La at 2.87 Å [octahedron, angles 85 to 95°]"}, "lowest_mixture_of_other_formulas": [{"formula": "La2Ir", "space_group": "Pnma", "share_of_atoms": 0.75, "formation_energy_eV_per_atom": -0.685, "structure_is_from": "Alexandria"}, {"formula": "Sr", "share_of_atoms": 0.25}], "energy_above_that_mixture_meV_per_atom": 19}, "notes_on_the_results": {"notes": ["Its moments are too faint for the states to be ranked, so the kind of order isn't decided.", "Another structure of this formula, one from Alexandria in space group R3m, lies 19 meV per atom below the crystal. That structure has a formation energy of −0.513 eV per atom and 39.9 Å³ per atom, and is listed with 4 atoms in its primitive cell. On its own mesh of k-points, that structure's gap is zero in r²SCAN.", "DFT often gives a metal weak moments that the real one lacks, so this one's may not be real."]}, "run_times": {"relaxation_and_ground_state": ["The learned potential PET-MAD, first guess at the structure, which DFT may not use (4 atoms): 9 s on 4 vCPUs (AMD EPYC).", "Our DFT code, r²SCAN single point, 7 runs: from 7 s (4 atoms, 242 k-points, light settings) to 23 s (8 atoms, 121 k-points, spin-polarised, light settings) on 4 vCPUs (AMD EPYC), summing to 1.8 min.", "Our DFT code, r²SCAN single point, 2 runs (8 atoms, 128 k-points, spin-polarised, light settings): 17 to 24 s each on 16 vCPUs (AMD EPYC).", "Our DFT code, r²SCAN relaxation, 2 runs (4 atoms, spin-polarised): 22 s (338 k-points, 6 steps) and 43 s (1,728 k-points, 5 steps) on 16 vCPUs (AMD EPYC).", "Our DFT code, r²SCAN single point with band energies (4 atoms, 1,728 k-points, bands at 165 k-points, spin-polarised): 27 s on 16 vCPUs (AMD EPYC).", "Our DFT code, r²SCAN single point with density of states (4 atoms, 968 k-points, spin-polarised): 24 s on 16 vCPUs (AMD EPYC).", "Our DFT code, r²SCAN+SOC single point with density of states (4 atoms, 968 k-points): 81 s on 16 vCPUs (AMD EPYC).", "Together these used 71 vCPU-minutes."]}}